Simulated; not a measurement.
{"formula": "CoF3", "space_group": "I4/mcm", "property": "orbital make-up of the electronic states", "method": {"name": "r²SCAN+U (U = 2.3 eV on Co), with Löwdin's projections of the states", "program": "our DFT code", "known_error": "In our tests on eleven compounds of Cr to Ni, VASP's U, which acts on other orbitals than our DFT code's, gave the d states 1 to 9 points more of the valence edge, in one made the lowest empty state another band's, and moved the d states' centre up by up to 0.4 eV and the anion's p down by up to 0.6 in the five where those were compared, while another choice of orbitals often changes a share by 10 to 60% of itself."}, "notes": ["Our DFT code projects the states on free atoms' orbitals, made orthogonal by Löwdin's method, and our own script averages over energy, so counts and shares are approximate.", "A shell's centre is the mean energy of the middle 80% of its filled states, over all its element's atoms, and its marks are the means around their 10% and 90% points. Its count includes its share of the bonds, so a formally empty shell has one too.", "What a shell has below the lowest energy that is counted, as in the 2s bands of N, O and F, is left out, so its count can be short.", "Energies are from the valence-band top, and states are counted down to −12 eV. A shell may have gaps between its marks, so its centre is a mean and needn't be a level. Weight in a distant band can pull a mark far out, and the centre too.", "The U lowers the filled states of the shell that it acts on and raises the empty ones, so these figures depend on its size.", "The shares of the highest filled and the lowest empty state are means over any states that are degenerate with them. Those within 0.3 eV can differ, since a flatter band nearby can outweigh that state.", "The rest of the states lies in shells that aren't named, such as most elements' outer s, or in no orbital, as between the atoms. Most metals' empty p shells aren't projected on, so their neighbours' counts and shares take in part of that weight.", "The remaining notes are on the crystal's structure and ground state.", "In our tests on five chlorides and bromides, the gap in r²SCAN with a U was up to 1.5 eV too narrow. We have tested no fluoride, whose gap may be several eV too narrow.", "r²SCAN+U can choose the wrong magnetic order, or give one to a crystal that really has none."], "caution": "The crystal's structure or ground state is in some doubt; see the notes after the results.", "values": {"filled_shells": {"Co 3d": {"electrons_per_atom": 6.6, "centre_eV": -4.3, "lower_mark_eV": -6.6, "upper_mark_eV": -0.6}, "F 2p": {"electrons_per_atom": 5.7, "centre_eV": -2.17, "lower_mark_eV": -5.1, "upper_mark_eV": -0.7}}, "shares_within_0.3_eV_of_the_valence_band_top_percent": {"F 2p": 52, "Co 3d": 48, "the rest": 1}, "shares_within_0.3_eV_of_the_conduction_band_bottom_percent": {"Co 3d": 88, "F 2p": 12}, "shares_of_the_highest_filled_state_percent": {"F 2p": 52, "Co 3d": 48}, "shares_of_the_lowest_empty_state_percent": {"Co 3d": 90, "F 2p": 10, "the rest": 1}}, "structure": {"cell": {"a": 5.371, "c": 15.316}, "sites": [["Co", "8g", 0, 0.5, 0.125], ["F", "4b", 0, 0.5, 0.25], ["F", "4d", 0, 0.5, 0], ["F", "16l", 0.2424, 0.7424, 0.125]], "relaxed_in": "r²SCAN+U (U = 2.3 eV on Co)", "starting_structure": "a calculated one from the Materials Project"}, "ground_state": {"method": "r²SCAN+U", "program": "our DFT code", "energy_above_hull_meV_per_atom": 18, "magnetic_order": "antiferromagnetic"}, "notes_on_the_results": {"notes": ["The remaining notes are on the crystal's structure and ground state.", "The crystal lies 18 meV per atom above another structure of this formula, in space group C2/c.", "The electrons with a U may settle in several states, and this is the lowest that a search found in this cell."]}, "run_times": {"this_property": ["Our DFT code, r²SCAN+U single point with density of states (32 atoms, 75 k-points, 484-point k-mesh for the density of states, spin-polarised): 49 s on 16 vCPUs (AMD EPYC)."]}}